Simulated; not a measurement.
{"formula": "Si3N4", "space_group": "Fd-3m", "property": "an insulator's band gap by Slater's half-occupation idea, a semilocal stand-in for GW", "method": {"name": "the DFT-1/2 method, starting from the crystal as relaxed in r²SCAN", "program": "VASP 6.6.1; Quantum ESPRESSO 7.5 for the free atoms' tabulated potentials", "run_in": "PBEsol-1/2", "in_general": "Ferreira, Marques and Teles's method (2008) adds to PBEsol the change in an atom's potential on losing half an electron, cut off to give the widest gap. It is self-consistent, without spin–orbit coupling. Against Tran and Blaha's measured gaps (2017), ours average 0.3 eV too wide for 32 semiconductors (at worst 1.0), and too narrow for five wide-gap oxides (0.5), seven wide-gap halides (1.0), and copper(I) oxide and halides (0.9). Quantum ESPRESSO's atomic code gives that change in the potential, and VASP the levels. Our own scripts trim the change, add it to the PAW data, choose the shells and radii, and find the band edges.", "caveats": ["Its base functional and its rule for d shells were kept here partly because the alternatives overshot measured gaps further, and this crystal may have been among those compared."]}, "structure": {"origin_choice": 2, "cell": {"a": 7.73}, "sites": [["Si", "8a", 0.125, 0.125, 0.125], ["Si", "16d", 0.5, 0.5, 0.5], ["N", "32e", 0.2574, 0.2574, 0.2574]], "relaxed_in": "r²SCAN", "starting_structure": "a calculated one from the Open Quantum Materials Database"}, "values": {"band_gap_in_PBEsol-1/2_in_eV": 5.52, "excess_of_the_least_direct_gap_over_the_band_gap_in_PBEsol-1/2_in_eV": 0.02}, "notes_on_the_results": {"notes": ["Band gap in PBEsol-1/2, by VASP, on the structure that r²SCAN gave: 5.52 eV, indirect, from a point near k = (0.28, 0.28, 0) to Γ. The least direct gap is 5.54 eV, at Γ. Here k is in the reciprocal axes of the conventional cell.", "In plain PBEsol, the valence top's projection on the atoms' orbitals is 89% N p and 11% Si p. Half an electron was taken from N 2p.", "The radius was scanned on a coarser k-mesh, where plain PBEsol gives a gap of 3.29 eV. With N 2p's potential cut off at 1.13, 1.33 and 1.55 Å, the gap is 5.20, 5.51 and 5.37 eV, so 1.37 Å was taken, at the peak of a curve through those.", "With the correction, the projection is 91% N p at the valence top, and 54% Si s, 19% Si p and 14% N s at the conduction bottom. Only 47% of the bottom projects on the atoms' orbitals, so much of it lies outside their spheres, which those shares don't show.", "Band gap in r²SCAN itself, by our DFT code in the ground state: 4.03 eV, indirect, from a point near k = (0.29, 0.29, 0) to Γ."]}, "run_times": {"this_calculation": ["VASP, PBEsol-1/2 ground state and band-edge search, with the coarser runs that choose the correction (14 atoms, 5×5×5 k-mesh): 49 s on 16 vCPUs (AMD EPYC)."]}}